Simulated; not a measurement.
{"formula": "ZrPtZn2", "space_group": "F-43m", "property": "relaxed structure and formation energy", "method": {"name": "r²SCAN", "program": "dft", "known_error": "On alloys and other crystals with few anions or none in our tests, it missed measured formation enthalpies by 0.05 eV per atom and volumes by 1.5% on average. Its competing phases and elements may have used any of our builds. Put on one zero, their energies agreed within 0.13 meV per atom in nine of ten, but about one magnetic run in fifty ended in another state."}, "notes": ["A learned potential took the relaxation's first steps, and DFT finished it. No distortion of lower symmetry was looked for, except any that an order of spins or orbitals brings, so the crystal may be unstable against one.", "The values with spin–orbit coupling rest on a further run, with no atom moved. All the others leave it out.", "The hull is built from a list of measured and predicted phases of these elements, in the same method. Most of those were relaxed by a learned potential and then loosely by DFT, which in a few left the potential's cell as it was.", "In our tests the cohesive energies of 22 transition metals missed by 0.4 eV per atom on average, and a compound carries its elements' errors in proportion.", "The states at the Fermi level are averaged over about 0.1 eV.", "A label such as Zn1 counts that element's sites, in the structure's order.", "The formation energy is relative to ω-Zr (lower in r²SCAN than its usual form), fcc Pt and hcp Zn.", "Our list of phases has no other structure of this formula, so none was compared."], "structure": {"cell": {"a": 6.369}, "sites": [["Zr", "4a", 0, 0, 0], ["Pt", "4c", 0.25, 0.25, 0.25], ["Zn", "4b", 0.5, 0.5, 0.5], ["Zn", "4d", 0.75, 0.75, 0.75]], "relaxed_in": "r²SCAN", "before_relaxation": {"source": "a calculated one from the Open Quantum Materials Database", "space_group": "F-43m", "cell": {"a": 6.413}, "sites": [["Zr", "4a", 0, 0, 0], ["Pt", "4c", 0.25, 0.25, 0.25], ["Zn", "4b", 0.5, 0.5, 0.5], ["Zn", "4d", 0.75, 0.75, 0.75]]}}, "values": {"formation_energy_eV_per_atom": -0.656, "energy_above_hull_meV_per_atom": 50, "cohesive_energy_eV_per_atom": 4.23, "band_gap_eV": 0.0, "states_at_fermi_level_per_eV_per_atom": 0.39, "unenhanced_sommerfeld_coefficient_mJ_per_K2_per_mol_of_atoms": 0.92, "density_g_per_cm3": 10.72, "volume_Å3_per_atom": 16.15, "magnetic_order": "none", "formation_energy_with_spin_orbit_eV_per_atom": -0.648, "band_gap_with_spin_orbit_eV": 0.0, "states_at_fermi_level_with_spin_orbit_per_eV_per_atom": 0.4, "dimensions_of_bonding": 3, "is_polar": false, "nearest_neighbours_Å": {"Pt–Zn": 2.76, "Zr–Pt": 2.76, "Zr–Zn": 2.76}, "neighbours": {"Zr": "4 Pt at 2.76 Å and 10 Zn (4 at 2.76 and 6 at 3.18 Å)", "Pt": "10 Zn (4 at 2.76 and 6 at 3.18 Å) and 4 Zr at 2.76 Å", "Zn1": "4 Pt at 2.76 Å, 4 Zn at 2.76 Å and 6 Zr at 3.18 Å", "Zn2": "4 Zr at 2.76 Å, 4 Zn at 2.76 Å and 6 Pt at 3.18 Å"}, "lowest_mixture_of_other_formulas": [{"formula": "ZrPtZn", "space_group": "Cmcm", "share_of_atoms": 0.689, "formation_energy_eV_per_atom": -0.914, "structure_is_from": "Alexandria"}, {"formula": "Zr5Zn39", "space_group": "C2/m", "share_of_atoms": 0.179, "formation_energy_eV_per_atom": -0.203, "structure_is_from": "the Materials Project"}, {"formula": "Pt2Zn11", "space_group": "I-43m", "share_of_atoms": 0.132, "formation_energy_eV_per_atom": -0.306, "structure_is_by_analogy": true}], "energy_above_that_mixture_meV_per_atom": 50}, "notes_on_the_results": {"notes": ["No lower state came from starting with parallel spins."]}, "run_times": {"relaxation_and_ground_state": ["The learned potential PET-MAD, first guess at the structure, which DFT may not use (4 atoms): 14 s on 4 vCPUs (AMD EPYC).", "r²SCAN single point, 4 runs (4 atoms): from 5 s (8×8×8 k-mesh, light settings) to 7 s (8×8×8 k-mesh, spin-polarised, light settings) on 4 vCPUs (AMD EPYC), summing to 24 s.", "r²SCAN relaxation, 2 runs (4 atoms): 8 s (8×8×8 k-mesh, 4 steps) and 20 s (15×15×15 k-mesh, 5 steps) on 4 vCPUs (AMD EPYC).", "r²SCAN single point with band energies (4 atoms, 9×9×9 k-mesh, bands at 132 k-points): 10 s on 4 vCPUs (AMD EPYC).", "r²SCAN single point with density of states (4 atoms, 13×13×13 k-mesh): 13 s on 4 vCPUs (AMD EPYC).", "r²SCAN+SOC single point with density of states (4 atoms, 13×13×13 k-mesh): 12 s on 16 vCPUs (AMD EPYC).", "Together these used 9.1 vCPU-minutes."]}}